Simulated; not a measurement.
{"formula": "CoSi64", "space_group": "P-43m", "property": "magnetic ground state among collinear orders", "method": {"name": "r²SCAN", "program": "dft", "known_error": "On metals of V to Ni other than oxides and halides in our tests, it told rightly whether a magnet has a net moment or is an antiferromagnet in 82 of 96, made strong magnets' net moments 14% too large on average, and gave moments to 13 of 22 that have no magnetic order. Its competing phases and elements may have used any of our builds. Put on one zero, their energies agreed within 0.13 meV per atom in nine of ten, but about one magnetic run in fifty ended in another state."}, "notes": ["The moments are spins alone, and a site's is that within a sphere whose radius is about 0.4 of its atom's shortest bond.", "Moments that are too large can reverse the polarisation's sign, as they do in iron.", "r²SCAN puts the magnetic metals Cr, Fe and Co too low in energy beside many of their compounds, so one that has been made can seem unstable, most of all where that element is among its competing phases.", "In our tests r²SCAN made most magnetic metals' net moments too large, a few by over half. A weak moment can be several times too large, and even a large one may not be real."], "caution": "Some of these results are doubtful; see the notes after them.", "structure": {"cell": {"a": 10.887}, "sites": [["Co", "1a", 0, 0, 0], ["Si", "4e", 0.1271, 0.1271, 0.1271], ["Si", "4e", 0.2514, 0.2514, 0.2514], ["Si", "4e", 0.6249, 0.6249, 0.6249], ["Si", "4e", 0.7498, 0.7498, 0.7498], ["Si", "6f", 0.2493, 0, 0], ["Si", "6g", 0.2501, 0.5, 0.5], ["Si", "12h", 0.2495, 0.5, 0], ["Si", "12i", 0.1251, 0.1251, 0.6258], ["Si", "12i", 0.3753, 0.3753, 0.1246]], "relaxed_in": "r²SCAN", "starting_structure": "a calculated one from the Open Quantum Materials Database"}, "values": {"magnetic_order": "ferromagnetic", "kind_of_order_is_decided_in_this_method": false, "net_moment_μB_per_formula_unit": 1.07, "magnetisation_T": 0.01, "site_moments_μB": {"Co": 1.13}, "list_of_orders_from_another_structure_or_filling": [{"order": "spins opposed in 2/3 of the Co–Co pairs at 10.89 Å", "energy_meV_per_magnetic_atom": -40}, {"order": "spins opposed in 1/3 of the Co–Co pairs at 10.89 Å", "energy_meV_per_magnetic_atom": -39}, {"order": "spins opposed in all of the Co–Co pairs at 10.89 Å", "energy_meV_per_magnetic_atom": -0.6}, {"order": "parallel spins", "energy_meV_per_magnetic_atom": 0}]}, "ground_state": {"method": "r²SCAN", "program": "dft", "energy_above_hull_meV_per_atom": 43}, "notes_on_the_results": {"notes": ["By their coarse meshes of k-points, the list's energies can be several meV off.", "The polarisation is averaged over about 0.1 eV, and is negative since it favours the minority spin.", "The magnetic order is undecided, since the lowest states are too close to rank with confidence. One of them has opposed spins and no net moment, and the values are for another.", "This is the lowest state found from five collinear starts. The list's distances and energies, per Co, are from rougher runs with fewer k-points, on the structure to which parallel spins first relaxed. With the two compared states relaxed and with the full k-points, the best other state lies 3.1 meV per Co higher. The list leaves out the state without moments, which lies at +336.", "Parallel spins gain 41 meV per Co by a distortion that changes the crystal's symmetry, to which an opposed order led, and the comparison allows for that.", "A distortion to a lower symmetry shifts atoms by up to 0.01 Å, which is averaged out in the structure that is given.", "The list is from before parallel spins gained 41 meV per Co, so its differences hold much of that gain, and aren't couplings of the spins.", "It isn't a half-metal: the majority spin has a gap of 0.59 eV, but the bands that touch have opposite spins."]}}